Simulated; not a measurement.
{"property": "capture of carriers at a defect's level", "host": "diamond", "formula": "C", "space_group": "Fd-3m", "defect": "Si on a site of C next to Sn on a site of C", "symbol": "Si_C–Sn_C", "level": "(0/-1)", "method": "Every value is calculated by DFT, and not measured, in our plane-wave PAW DFT code. Each is under its method's name: the screened hybrid HSE06; DD-r²SCAN, which is r²SCAN with a share of 1/ε∞ = 0.173 of unscreened exact exchange; the middle-range hybrid HISS; or plain r²SCAN, whose gap is too narrow. The cell has 216 sites, on r²SCAN's lattice, with a shifted 2×2×2 k-mesh and smooth cutoffs centred on 390 eV (HSE06, DD-r²SCAN, HISS and r²SCAN). Each charge's start came from a search of many sites, shapes and spins in r²SCAN and HSE06, on an earlier build. HSE06 relaxed those starts. To find two states that a downhill path joins, one charge's structure is then given the other charge and relaxed. Each method relaxed both states at those spins, and followed each along the line through the minima, with closed shells kept unpolarised. Lower electronic states were searched for at both minima's structures, and not at the other points. The points take a looser SCF tolerance than the default, which moved a test's energy by under 0.2 meV. Where the carrier leaves its orbital on the defect, the difference of the two curves is extended as a straight line. Levels have Kumagai and Oba's correction (Phys. Rev. B 89, 195205), and count from that method's own band edges. Cross-sections follow Alkauskas, Yan and Van de Walle (Phys. Rev. B 90, 075202), on each method's anharmonic curves. All take HSE06's electron–phonon coupling with the bands within 26 meV of the edge, uncorrected for the cell's charge, and a point charge's Sommerfeld factor at HSE06's harmonic mean mass. That analysis is by our own code. There is no spin–orbit coupling, dispersion term, vibrational entropy or narrowing of the gap by vibrations.", "lab_check": {"result": "This kind missed most of the marks that were set before it was compared with measurements. Only its levels passed. The figures are HSE06's, mostly for Si, Ge and GaN, and no gate oxide or silicon nitride was checked.", "levels": "Passed in HSE06 and DD-r²SCAN, and missed in the other two. 55 of 57 were found, and missed by 0.13 eV on average (10% of the gap), and by up to 0.67. DD-r²SCAN's missed by 0.13, HISS's by 0.18 and r²SCAN's by 0.28. Differences within a host missed by 0.14 eV, which is 90% of their mean size, though those over 0.2 eV had the right sign in 93% of pairs. The only three in oxides (Ga₂O₃ and ZnO) were all about 0.4 eV too shallow (34 to 71% of their depth). HSE06's gaps of GaN and AlN are 8% too narrow, and the other hybrids' 5 to 16% too wide. Oxides' gaps may be further off.", "relaxation_energies": "Missed. 20 were too large by 0.17 eV on average (53% of the measured mean), as an offset and not a factor, and the other hybrids' were larger still. In GaN about 0.07 eV of that comes from how the measured ones are defined. Changes within a host were good to 28%, and those over 0.1 eV had the right sign in 96% of pairs. Ten phonon energies were 37% too low, largely as they leave out the ions beyond the cell.", "light": "Missed. All 16 energies were too low, by 0.45 eV on average (17%; DD-r²SCAN's missed by 12% and HISS's by 11%) and by up to 1.3 in ZnO, though changes over 0.2 eV within a host all had the right sign. Ten widths in GaN were within 11% on average, but their order was unreliable.", "cross_sections": "Missed badly. 30 of 44 got a value. The 16 that release under three times their relaxation energy were off by a median factor of 10, and by up to 10⁵. The other 14 were off by a median factor of about 6,000, and by up to 10¹⁰ or more, nearly all too low, as were all 7 at attractive centres.", "barriers": "Missed. The cross-sections' own had a value for only 11, which missed by 0.02 eV on average, or as much as their size. Of the 16 classical barriers on the curves, 8 were under 0.1 eV, and the rest were 0.12 to 2.3 eV. So a high barrier or a small cross-section here doesn't show that the real capture is slow."}, "known_error": "A random sample, of 69 levels of 25 defects, was repeated in HSE06 in a cell about twice as large, at one k-point. In gaps over 2 eV the levels moved by 0.3% of the gap on average, the relaxation energies by 1.5% of their mean and the barriers by 5% of theirs. In narrower gaps those were 1.3%, 7% and 27%, the last mostly in a few cases. Cross-sections typically moved under twofold, but at worst by over 10⁵ (in Ge). By the later, fuller set of those repeats, about one in nine distances between the minima, and one in seven Huang–Rhys factors, moved by 10% or more. Searching 26 crossings in all coordinates changed their barriers by about 20% of their mean, and lowered 5 by over 0.1 eV. In a small cell, VASP's HSE06 repeated 172 sums of the two relaxation energies to 0.3% of their mean in the wider gaps, and to 0.5% in the narrower. In one more it ended in another electronic state, and was 55% higher. A barrier that rests on an extended curve is rough. Searching 61 defects again, with three times the random moves, found a lower state at 7 of their 183 stable charges (4%).", "definitions": "Q is the mass-weighted distance along the straight line from the higher charge's minimum (x = 0) to the lower's (x = 1). A charge's relaxation energy is its energy at the other's structure above its own minimum. Its phonon energy is from the cell's curvature along Q about that minimum, and its Huang–Rhys factor counts the phonons in its relaxation. A barrier on the curves is the least classical energy at which the two states meet, with the carrier at its band's edge. Tunnelling or a crossing off the line can make a real activation energy far lower, and a repulsive centre's field adds to it. Marcus's is (released − λ)²/4λ, for the mean relaxation energy λ, where the two are within twofold. A capture is inverted if it releases more than the final charge's relaxation energy. Light's energies are vertical ones, between the level and that band's edge. They're given where they lie in the gap and both charges keep the carrier on the defect, and don't show that it glows. A width is at half height, for a Gaussian. It takes one vibration along the line for all those in the cell, and so is narrower than they would give wherever soft and stiff ones both take part. A cross-section is for direct capture by many phonons alone, into one final structure, and is the coefficient over √(3kT/m), with the density-of-states mass. It leaves out capture through excited or hydrogen-like states, other vibrations, Auger capture and light, so a real one can be far larger. The carrier is taken to be in its band, though many oxides trap holes by themselves. A host's atom between the sites, with an empty site beside it, has sometimes just swung aside by about 1 Å, with its bonds whole. A small v is a vacancy.", "notes_with_values_in_HSE06_unless_they_name_another_method": ["Some of these results are doubtful; see the notes after them."], "band_gap_eV": {"HSE06": 5.29, "DD-r²SCAN": 5.59, "HISS": 6.02, "r²SCAN": 4.36}, "level_above_valence_band_eV": {"HSE06": 4.46, "DD-r²SCAN": 4.45, "HISS": 4.9, "r²SCAN": 3.73}, "distance_between_the_minima_u½Å": {"HSE06": 2.45, "DD-r²SCAN": 2.41, "HISS": 2.43, "r²SCAN": 2.49}, "longest_move_of_an_atom_Å": {"HSE06": 0.43, "DD-r²SCAN": 0.42, "HISS": 0.43, "r²SCAN": 0.43}, "states": [{"charge": 0, "net_spin_μB": 0, "structure_in_HSE06": "One Si lies between the sites, with 8 C at 1.65 to 2.23 Å and 1 Sn at 2.35 Å. One Sn lies on a 4-fold site of C, with 6 C at 1.92 to 2.55 Å and 1 Si at 2.35 Å. A 4-fold site of C is empty, 1.00 Å from the Si and 1.39 Å from the Sn. Those two atoms are 2.35 Å apart. Of the host's other atoms, these have drawn apart: C–C from 1.54 to 2.42 Å.", "relaxation_energy_eV": {"HSE06": 1.67, "DD-r²SCAN": 1.62, "HISS": 1.93, "r²SCAN": 1.37}, "phonon_energy_meV": {"HSE06": 80, "DD-r²SCAN": 80, "HISS": 83, "r²SCAN": 77}, "Huang_Rhys_factor": {"HSE06": 21.0, "DD-r²SCAN": 20.0, "HISS": 23.0, "r²SCAN": 18.0}}, {"charge": -1, "net_spin_μB": 1, "structure_in_HSE06": "One Si lies between the sites, with 7 C at 1.70 to 2.17 Å and 1 Sn at 2.37 Å. One Sn lies on a 4-fold site of C, with 6 C at 1.93 to 2.54 Å and 1 Si at 2.37 Å. A 4-fold site of C is empty, 1.05 Å from the Si and 1.36 Å from the Sn. Those two atoms are 2.37 Å apart. Of the host's other atoms, these have drawn apart: C–C from 1.54 to 2.37 Å and C–C from 1.54 to 2.20 Å.", "relaxation_energy_eV": {"HSE06": 0.74, "DD-r²SCAN": 0.89, "HISS": 0.87, "r²SCAN": 0.8}, "phonon_energy_meV": {"HSE06": 59, "DD-r²SCAN": 62, "HISS": 65, "r²SCAN": 55}, "Huang_Rhys_factor": {"HSE06": 13.0, "DD-r²SCAN": 14.0, "HISS": 13.0, "r²SCAN": 15.0}}], "electron_capture": {"reaction": "Si_C–Sn_C(0) + e⁻ → Si_C–Sn_C(-1)", "centre": "neutral", "energy_released_eV": {"HSE06": 0.84, "DD-r²SCAN": 1.13, "HISS": 1.12, "r²SCAN": 0.63}, "barrier_rests_on_an_extended_curve_in": "HSE06, DD-r²SCAN, HISS and r²SCAN", "barrier_on_the_curves_eV": {"HSE06": "0.1 to 0.3, by where the extension begins", "DD-r²SCAN": "0.1 to 0.2, by where the extension begins", "HISS": "0.1 to 0.3, by where the extension begins", "r²SCAN": "0.1 to 0.3, by where the extension begins"}, "Marcus's_barrier_eV": {"DD-r²SCAN": 0.0, "r²SCAN": 0.05}, "emitted_light_eV": {"HSE06": 0.1, "DD-r²SCAN": 0.24, "HISS": 0.25}, "absorbed_light_that_frees_the_carrier_eV": {"HSE06": 2.51, "DD-r²SCAN": 2.75, "HISS": 3.05, "r²SCAN": 2.0}, "no_cross_section": "The curves give none."}, "hole_capture": {"reaction": "Si_C–Sn_C(-1) + h⁺ → Si_C–Sn_C(0)", "centre": "attractive", "energy_released_eV": {"HSE06": 4.46, "DD-r²SCAN": 4.45, "HISS": 4.9, "r²SCAN": 3.73}, "barrier_on_the_curves_eV": {"HSE06": "not found, as the level stops moving", "DD-r²SCAN": "not found, as the level stops moving", "HISS": "not found, as the level stops moving", "r²SCAN": "not found, as the level stops moving"}, "Marcus's_barrier_eV": {"DD-r²SCAN": 2.04, "r²SCAN": 1.61}, "emitted_light_eV": {"HSE06": 2.79, "DD-r²SCAN": 2.83, "HISS": 2.97, "r²SCAN": 2.36}, "its_width_at_0_K_eV": {"HSE06": 0.3, "DD-r²SCAN": 0.29, "HISS": 0.38, "r²SCAN": 0.22}, "absorbed_light_that_frees_the_carrier_eV": {"HSE06": 5.2, "DD-r²SCAN": 5.34, "HISS": 5.77}, "no_cross_section": "The curves give none."}, "agreement_between_methods": {"the_level_lies": {"in the gap's upper half": "HSE06, DD-r²SCAN, HISS and r²SCAN"}, "the_electron's_capture_is": {"inverted": "HSE06, DD-r²SCAN and HISS", "not inverted": "r²SCAN"}, "the_hole's_capture_is": {"inverted": "HSE06, DD-r²SCAN, HISS and r²SCAN"}, "range_of_λ_among_the_hybrids_as_percent_of_its_mean": 15}, "atoms_in_HSE06": {"orbital_that_takes_the_carrier": "By Löwdin's projections at x = 0.5 and one k-point, which can make like atoms differ, it has 30% on C3 (mostly p) and 28% on C8 (mostly p), and 5% on the half of the atoms that is furthest from the defect.", "bonds_and_near_distances_that_change_most_Å_from_0_to_-1": ["C8–C3 1.571 → 2.200", "C3–Sn1 2.551 → 2.182", "C8–Si1 2.104 → 1.908", "C10–Si1 2.227 → 2.323", "C11–C3 1.543 → 1.467", "C8–C9 1.574 → 1.499"], "columns": "atom | place at x = 0, in Å from the defect's middle | move to x = 1, in Å | moments at x = 0 and 1, in μB", "nearest_atoms": ["Si1 | 0.48 0.71 -0.71 | 0.12 -0.15 -0.12 | 0.00 0.04", "Sn1 | -0.67 -0.74 0.74 | 0.04 -0.02 -0.03 | 0.00 0.04", "C1 | -1.17 0.67 -0.67 | 0.07 0.01 -0.02 | 0.00 0.05", "C2 | 1.15 1.04 0.93 | 0.02 -0.01 -0.05 | 0.00 0.00", "C3 | 1.15 -0.93 -1.04 | -0.25 -0.24 0.26 | 0.00 0.30", "C4 | 0.45 1.95 -1.95 | 0.00 0.02 -0.01 | 0.00 0.02", "C5 | -1.80 0.22 1.96 | 0.02 -0.01 -0.01 | 0.00 0.01", "C6 | -1.80 -1.96 -0.22 | -0.01 -0.01 0.01 | 0.00 0.00", "C7 | 0.38 -1.88 1.88 | -0.01 -0.03 0.03 | 0.00 0.02", "C8 | 2.07 0.01 -1.90 | 0.05 0.23 -0.05 | 0.00 0.20", "C9 | 1.20 0.96 -2.80 | 0.02 0.09 -0.04 | 0.00 0.02", "C10 | 1.20 2.80 -0.96 | -0.01 0.00 0.00 | 0.00 0.00", "C11 | 2.00 -1.76 -0.05 | -0.03 -0.06 0.04 | 0.00 0.02"]}, "curves_in_HSE06": {"columns": "x | Q in u½Å | the cell's energy in eV above its own minimum, of Si_C–Sn_C(0) | of Si_C–Sn_C(-1). Brackets mark a point that the curve leaves out, as one charge's electrons are changing their state there or before it, and a dash one that wasn't obtained.", "points": ["-0.56 | -1.38 | 2.661 | (3.246)", "-0.44 | -1.09 | 1.449 | (2.062)", "-0.32 | -0.77 | 0.632 | (1.276)", "-0.22 | -0.53 | 0.262 | (0.933)", "0.00 | 0.00 | 0.000 | (0.742)", "0.25 | 0.61 | 0.216 | (1.055)", "0.50 | 1.23 | 0.679 | 0.639", "0.75 | 1.84 | 1.207 | 0.167", "1.00 | 2.45 | 1.666 | 0.000", "1.23 | 3.02 | 2.036 | 0.122", "1.52 | 3.73 | 2.695 | 0.593", "1.78 | 4.37 | (3.708) | 1.527", "1.97 | 4.83 | (4.801) | 2.620"]}, "host_crystal": {"primitive_cell_Å": ["0.0000 1.7799 -1.7799", "-1.7799 -1.7799 0.0000", "0.0000 1.7799 1.7799"], "supercell_matrix": [[-3, 0, 3], [-3, 0, -3], [-3, -6, -3]], "nearest_image_Å": 10.7, "means_over_directions_in_r²SCAN": {"optical_permittivity": 5.78, "static_permittivity": 5.78}, "masses_of_one_band_and_valley_in_HSE06": {"electron": {"density_of_states": 0.48, "harmonic_mean": 0.37}, "hole": {"density_of_states": 0.61, "harmonic_mean": 0.33}}}, "notes_on_the_results": {"notes_with_values_in_HSE06_unless_they_name_another_method": ["This Si_C–Sn_C(0) lies 0.41 eV above the lowest that was found at that charge, and so is metastable. The level between the two charges' lowest states is at 4.87 eV from the valence band's edge.", "At the other charge's structure Si_C–Sn_C(0) has a lower electronic state than the one whose values are given: by 0.10 eV in DD-r²SCAN (net spin 0 μB), 0.08 eV in HISS (net spin 0 μB) and 0.06 eV in r²SCAN (net spin 0 μB).", "In Si_C–Sn_C(-1), Si has left its site.", "Si_C–Sn_C(-1) is never the lowest charge (a negative U), by at least 0.29 eV: 0 and -2 are equal at 4.57 eV from the valence band's edge.", "In the search for starts this pair at 0 and -1 lay above its separated parts at every Fermi level, so there it isn't bound, and would last only while they can't move.", "In HSE06, DD-r²SCAN, HISS and r²SCAN the level stops moving along the line before it reaches the valence band. An excited state, which an extended curve may follow, or other motions could still take it there, so this doesn't show that holes are captured slowly.", "In HSE06, DD-r²SCAN, HISS and r²SCAN the carrier changes its orbital on the defect between the minima. The curves keep to one orbital, so barriers beyond that change are less sure.", "In r²SCAN the carrier moves to other atoms on the way to the valence band, and the curves follow it. Its first orbital might still reach the band."]}, "run_times": ["HSE06 relaxation and search for lower electronic states in our DFT code, 4 runs (216 atoms): 25 to 32 s each on one H100.", "HSE06 in our DFT code: both charges' relaxations, the points of both curves, and the searches for lower electronic states (216 atoms): 227 s on one H100.", "HSE06 relaxation of the perfect supercell, and band edges in the primitive cell, in our DFT code (216 atoms): 9 s on one H200.", "HSE06 electron–phonon couplings with the band edges in our DFT code (216 atoms): 69 s on one H100.", "DD-r²SCAN in our DFT code: both charges' relaxations, the points of both curves, and the searches for lower electronic states (216 atoms): 257 s on one H100.", "DD-r²SCAN relaxation of the perfect supercell, and band edges in the primitive cell, in our DFT code (216 atoms): 15 s on one H200.", "HISS in our DFT code: both charges' relaxations, the points of both curves, and the searches for lower electronic states (216 atoms): 271 s on one H100.", "HISS relaxation of the perfect supercell, and band edges in the primitive cell, in our DFT code (216 atoms): 27 s on one H200.", "r²SCAN in our DFT code: both charges' relaxations, the points of both curves, and the searches for lower electronic states (216 atoms): 1,350 s on 32 vCPUs (AMD EPYC 9755).", "r²SCAN relaxation of the perfect supercell, and band edges in the primitive cell, in our DFT code (216 atoms): 27 s on 32 vCPUs (Intel Xeon)."]}